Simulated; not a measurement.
{"formula": "Nb2PS10", "space_group": "P2_12_12", "property": "pair of antisites", "of": {"defect": "P and S on each other's sites", "charge": 0}, "method": {"name": "r²SCAN+rVV10 supercell, relaxed in a fixed cell", "program": "dft", "known_error": "It wasn't checked against measurement; in our tests larger cells changed it by up to 0.52 eV, and may change it by more where the two atoms aren't neighbours or leave their sites."}, "notes": ["Two nearby atoms of unlike elements, from among P and S, were exchanged in a supercell of 104 atoms that repeats every 14.4 Å, and all atoms were relaxed in the fixed cell.", "Only the neutral defect was calculated, though in a crystal with a gap a charged one may cost less.", "An element's sites are numbered in the order in which the structure lists them.", "The remaining notes are on the crystal's structure and ground state.", "The gap in r²SCAN+rVV10 is typically 20 to 30% too narrow, by our tests."], "values": {"energy_to_exchange_two_nearby_atoms_eV": 2.96}, "structure": {"cell": {"a": 12.991, "b": 13.84, "c": 7.195}, "sites": [["Nb", "4c", 0.0827, 0.2457, 0.4394], ["Nb", "4c", 0.2093, 0.748, 0.4314], ["P", "4c", 0.0571, 0.6539, 0.1226], ["S", "4c", 0.0601, 0.6187, 0.3997], ["S", "4c", 0.0663, 0.8128, 0.6464], ["S", "4c", 0.0655, 0.8765, 0.3901], ["S", "4c", 0.0716, 0.5327, 0.9455], ["S", "4c", 0.0736, 0.2718, 0.0804], ["S", "4c", 0.1508, 0.357, 0.6815], ["S", "4c", 0.1704, 0.1074, 0.596], ["S", "4c", 0.1902, 0.7238, 0.0713], ["S", "4c", 0.2001, 0.3869, 0.4196], ["S", "4c", 0.2211, 0.1325, 0.3328]], "relaxed_in": "r²SCAN+rVV10", "starting_structure": "a measured one from the Crystallography Open Database"}, "ground_state": {"method": "r²SCAN+rVV10", "program": "dft", "energy_above_hull_meV_per_atom": 0, "magnetic_order": "none"}, "notes_on_the_results": {"notes": ["The cheapest pair is P–S4 (2.12 Å), whose exchange takes 2.96 eV.", "The mean distance to the atoms that were nearest to each site goes from 2.05 to 2.08 Å with S on P's site (3 S and 1 P) and from 2.09 to 2.10 Å with P on S4's site (2 S).", "The crystal's gap in r²SCAN+rVV10 is 1.65 eV, and the swap leaves 2.0 empty states in it, about 1.2 eV above the valence band.", "A learned potential (PET-OMat) gave DFT its first guesses, and found no other low minimum by pushing the atoms around this pair, leaving aside any in which it goes back. Also relaxed: P–S2 (4.36 Å), 0.07 eV higher; P–S10 (4.87 Å), 0.85 eV higher; P–S7 (4.13 Å), 0.86 eV higher; P–S10 (4.91 Å), 0.86 eV higher; P–S9 (4.01 Å), 0.92 eV higher; P–S10 (4.37 Å), 1.04 eV higher; P–S6 (4.17 Å), 1.08 eV higher; P–S3 (3.63 Å), 1.13 eV higher; P–S2 (4.07 Å), 1.38 eV higher. Further pairs were relaxed only with that potential, which can't rule out P–S1 (2.05 Å), P–S5 (2.01 Å) and P–S8 (2.02 Å). The relaxation kept any symmetry that the pair has, which may be all that stops its atoms from going back."]}, "run_times": {"this_property": ["The learned potential PET-OMat, relaxations of a supercell with an antisite pair (104 atoms, 13 defect positions): 2.7 min on 16 vCPUs (AMD EPYC).", "r²SCAN+rVV10 relaxation in a fixed cell, 16 runs (104 atoms, 3 k-points): from 42 s (6 steps) to 3.9 min (spin-polarised, 19 steps) on 16 vCPUs (AMD EPYC), summing to 27 min.", "r²SCAN+rVV10 single point, 25 runs: from 19 s (52 atoms, 16 k-points) to 67 s (104 atoms, 3 k-points, spin-polarised) on 16 vCPUs (AMD EPYC), summing to 19 min.", "r²SCAN+rVV10 single point (52 atoms, 6 k-points): 19 s on 4 vCPUs (AMD EPYC).", "Together these used 13 vCPU-hours.", "Its runs, timed or not, include those on the perfect crystal."]}}